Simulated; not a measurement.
{"material": "amorphous SiO₂/largely crystalline HfO₂ with an oxide layer of 50% Sn and 50% Zr", "family": "dipole layers between amorphous silica and largely crystalline hafnia", "design": {"dopant": "Zr", "codopant": "Sn", "share": 50}, "added_cations_1e14_per_cm2": {"Sn": 3.63, "Zr": 3.63}, "method": "Learned potentials made this structure. NEP89 quenched the two films, and PET-MAD relaxed them, and then, with every mass set to 25 u, melted the middle of the stack at 5000 K, held it at 3200 K for 4.5 ps, cooled it to 1400 K in 9 ps and then to 100 K, and relaxed it. r²SCAN at 500 eV (PAW, Γ point, dipole correction) then relaxed it for up to 12 steps, towards 0.12 eV/Å. Atoms tagged 0 stayed where the potentials put them, and those tagged 2 moved as one body. The undoped stacks' and crystalline oxides' values were calculated beforehand in the DFT code, with the same PAW files. A threshold shift is the vacuum step of a blank, which is the same stack with a layer of HfO₂, less this stack's.", "check_against_measurements": "This method missed its check: for six elements, differences between mean shifts were 0.32 V off, where 0.25 was allowed and predicting no change gives 0.44. That supports a large change's direction, and not its size. The other quantities are unchecked. No measured shift was compared for Sn. No measured shift was compared for Zr.", "limits": "There is no silicon channel, gate metal or fixed charge, and the layer was put at the interface by hand. The potentials have no explicit long-range electrostatics. PET-MAD's energies favour large dipoles more than r²SCAN's do, so it probably exaggerates differences between layers. The slab's free faces can set its gap. The melt's height is fixed by an assumed volume for each oxide, which the added thickness mostly repeats.", "note": "This is one small glass. Its step scatters from glass to glass by 0.6 to 1.2 V, depending on the layer, so only the mean of many is a prediction. A state's shares are as the DFT code divides it among the atoms, and another division would give other shares.", "zero_of_the_shifts": "The blank only adds HfO₂ to HfO₂, which should shift nothing, yet its vacuum step lies 0.26 ± 0.05 V from that of the stack with no layer, for an unknown cause. So the zero of these shifts is unsure by about that much, and those from the blank were mostly more negative than the measured ones. This layer's mean shift is negative from the blank and positive from the stack with no layer, so the calculation doesn't show which way it moves a threshold.", "threshold_shift_of_all_cells_V": {"mean": -0.092, "standard_error": 0.066, "cells": 121, "mean_from_the_stack_with_no_layer": 0.193}, "r2SCAN": {"vacuum_step_hafnia_less_silica_eV": -1.792, "slab_gap_eV": 2.971, "highest_filled_state_shares": {"Si": 0.01, "O": 0.94, "Hf": 0.02, "Sn": 0.0, "Zr": 0.03}, "lowest_empty_state_shares": {"Si": 0.03, "O": 0.55, "Hf": 0.06, "Sn": 0.3, "Zr": 0.06}, "threshold_shift_V": -0.049, "largest_force_left_eV_per_angstrom": 0.097, "dopants": {"Sn": {"effective_coordination_number": 4.75, "oxygen_bond_angstrom": 2.021, "share_of_its_oxygens_on_Si": 0.44, "share_of_its_oxygens_on_Hf": 0.33}, "Zr": {"effective_coordination_number": 4.77, "oxygen_bond_angstrom": 2.034, "share_of_its_oxygens_on_Si": 0.35, "share_of_its_oxygens_on_Hf": 0.35}}, "Si_O_Si_bridges": 40, "oxygens_on_one_Si": 16, "O_O_bonds": 0}, "structure_from_the_learned_potentials": {"cell_angstrom": [10.5, 10.5, 29.0], "elements": "Si O O O O Si Si O O O Si O Si O O Si Si O Si Si O O O O O O O Si O O Si O O O O O O O Si O Si Si O O Si O Si O O O O Si O O O O Si O O O Si O O Si O O Si O O Si Si Si O O O O Hf O O Hf Hf O O O O O Hf O O O O O Hf O O O Hf O O O O O O Hf O O Hf Hf Hf O O O O O Hf O O Hf Hf Hf O O Hf O O Hf O O O O Hf Hf O O Hf O Hf O Hf Hf O Hf Hf O O O O O O O Sn Sn O O Zr O Zr O Sn O O O O Zr Sn Zr O O", "tags": "111110100100100011010101010011010011110010011010100100100001111001011011112111211211121112121122212211112122121221111112222221212122112222122222111111111111111111111111", "positions_angstrom": [[0.224, 1.178, 10.798], [7.299, 4.723, 13.591], [2.875, 7.431, 14.143], [7.426, 9.772, 11.632], [5.645, 6.287, 14.967], [1.683, 9.349, 5.821], [9.278, 6.609, 9.553], [3.358, 4.165, 8.417], [4.925, 0.256, 5.578], [8.452, 7.575, 10.531], [9.61, 0.079, 6.005], [5.833, 0.377, 8.045], [5.44, 1.147, 16.875], [0.012, 7.313, 8.697], [5.95, 8.423, 5.249], [5.747, 9.278, 8.315], [8.091, 2.054, 9.92], [2.729, 1.304, 11.74], [7.364, 8.308, 6.093], [6.522, 0.588, 11.665], [2.105, 6.207, 7.664], [0.534, 2.753, 10.559], [8.967, 1.576, 5.827], [9.655, 8.604, 12.554], [4.511, 8.769, 7.37], [5.515, 8.594, 9.758], [7.072, 8.589, 7.676], [4.584, 9.181, 5.776], [0.425, 0.701, 12.401], [3.266, 9.648, 9.999], [1.116, 0.447, 8.126], [6.926, 1.548, 12.902], [8.209, 4.13, 6.517], [3.106, 8.949, 5.098], [7.098, 4.28, 16.212], [2.357, 4.895, 14.391], [8.231, 3.35, 10.911], [6.674, 1.398, 10.265], [8.014, 2.541, 6.749], [8.266, 6.064, 8.418], [8.18, 8.373, 11.92], [0.682, 6.831, 7.293], [0.907, 7.991, 6.214], [0.146, 0.365, 15.705], [4.018, 8.198, 10.32], [1.533, 2.036, 8.111], [1.956, 0.851, 13.037], [8.243, 2.182, 8.321], [1.799, 4.988, 10.272], [2.145, 10.183, 7.133], [6.48, 2.259, 6.342], [3.698, 0.587, 10.655], [10.131, 0.107, 7.563], [10.202, 5.732, 6.637], [4.948, 0.258, 11.623], [7.892, 6.78, 5.924], [8.597, 5.654, 6.868], [3.987, 2.076, 7.151], [8.492, 9.428, 5.686], [9.841, 5.331, 10.35], [0.459, 4.343, 10.964], [3.548, 6.782, 9.645], [9.173, 0.976, 10.469], [5.31, 1.259, 6.782], [0.48, 10.253, 5.127], [3.738, 1.786, 9.595], [3.064, 2.584, 8.349], [1.008, 0.222, 9.744], [3.927, 8.139, 11.924], [2.675, 5.5, 8.984], [3.629, 8.627, 13.449], [7.017, 5.375, 15.044], [7.276, 2.451, 19.689], [5.571, 0.079, 18.16], [1.982, 9.092, 22.088], [8.837, 2.419, 17.586], [3.691, 9.042, 18.088], [8.059, 6.633, 15.396], [8.98, 9.092, 22.087], [2.098, 1.248, 19.73], [1.74, 6.371, 19.726], [3.732, 8.765, 23.901], [3.752, 4.433, 16.537], [5.214, 8.166, 19.022], [0.237, 2.404, 19.418], [1.977, 1.119, 21.887], [7.185, 9.064, 18.541], [0.119, 5.173, 20.274], [2.364, 8.26, 19.327], [5.481, 3.84, 22.087], [3.851, 2.596, 20.093], [8.982, 3.844, 22.09], [5.65, 6.421, 19.856], [1.815, 10.301, 17.942], [3.73, 1.073, 23.841], [0.23, 6.325, 23.852], [3.732, 10.204, 22.37], [3.499, 7.601, 16.852], [7.231, 6.324, 23.846], [1.982, 3.843, 22.085], [10.414, 4.942, 15.998], [7.195, 10.454, 20.217], [0.315, 10.484, 20.198], [5.462, 1.366, 19.841], [0.234, 3.514, 23.9], [0.022, 7.799, 20.29], [5.481, 7.619, 23.477], [0.23, 10.206, 22.371], [7.232, 3.907, 18.179], [7.23, 3.514, 23.902], [7.357, 7.646, 20.005], [0.23, 8.767, 23.9], [8.979, 1.12, 21.89], [3.741, 0.015, 20.111], [3.763, 3.962, 18.407], [2.622, 2.189, 18.011], [5.412, 2.504, 17.856], [9.001, 1.274, 19.638], [9.025, 6.469, 19.805], [8.98, 7.62, 23.478], [8.982, 6.371, 21.893], [3.732, 6.323, 23.849], [5.48, 2.368, 23.476], [5.478, 1.119, 21.89], [0.23, 1.073, 23.843], [0.144, 3.835, 17.922], [7.229, 8.765, 23.901], [1.87, 4.71, 18.476], [5.479, 6.367, 21.893], [8.956, 5.109, 18.155], [8.981, 2.368, 23.476], [1.98, 7.621, 23.481], [3.704, 5.533, 20.106], [7.323, 5.133, 20.212], [0.231, 4.958, 22.378], [5.482, 9.09, 22.085], [3.732, 4.957, 22.376], [7.232, 1.072, 23.848], [0.269, 8.952, 18.707], [7.232, 4.955, 22.375], [1.98, 6.371, 21.896], [1.981, 2.368, 23.473], [7.232, 10.206, 22.374], [3.731, 3.514, 23.901], [0.144, 7.978, 15.454], [6.73, 1.203, 15.953], [4.971, 9.143, 14.181], [8.425, 9.852, 14.801], [9.259, 2.527, 14.4], [6.609, 8.696, 16.688], [8.732, 1.186, 15.864], [6.745, 8.388, 14.772], [8.909, 7.852, 18.076], [0.837, 2.793, 16.368], [10.35, 9.36, 14.211], [2.356, 9.849, 13.573], [3.648, 6.108, 15.468], [5.584, 5.073, 18.383], [8.114, 3.124, 12.881], [1.977, 1.906, 14.244], [8.995, 10.302, 18.267], [7.242, 7.635, 13.01], [4.028, 0.663, 16.25], [0.825, 3.857, 14.492], [9.698, 6.672, 16.569], [2.011, 1.192, 16.334], [0.139, 4.236, 12.566], [0.662, 6.957, 17.985]]}, "structure_after_r2SCAN": {"cell_angstrom": [10.5, 10.5, 29.0], "elements": "Si O O O O Si Si O O O Si O Si O O Si Si O Si Si O O O O O O O Si O O Si O O O O O O O Si O Si Si O O Si O Si O O O O Si O O O O Si O O O Si O O Si O O Si O O Si Si Si O O O O Hf O O Hf Hf O O O O O Hf O O O O O Hf O O O Hf O O O O O O Hf O O Hf Hf Hf O O O O O Hf O O Hf Hf Hf O O Hf O O Hf O O O O Hf Hf O O Hf O Hf O Hf Hf O Hf Hf O O O O O O O Sn Sn O O Zr O Zr O Sn O O O O Zr Sn Zr O O", "tags": "111110100100100011010101010011010011110010011010100100100001111001011011112111211211121112121122212211112122121221111112222221212122112222122222111111111111111111111111", "positions_angstrom": [[0.219, 1.139, 10.776], [7.291, 4.585, 13.542], [2.884, 7.359, 14.112], [7.406, 9.726, 11.676], [5.606, 6.12, 14.895], [1.683, 9.349, 5.821], [9.278, 6.606, 9.543], [3.358, 4.165, 8.417], [4.925, 0.256, 5.578], [8.43, 7.597, 10.468], [9.61, 0.079, 6.005], [5.833, 0.377, 8.045], [5.42, 0.913, 16.792], [0.012, 7.313, 8.697], [5.95, 8.423, 5.249], [5.747, 9.278, 8.315], [8.096, 1.998, 9.907], [2.727, 1.261, 11.724], [7.364, 8.308, 6.093], [6.51, 0.546, 11.671], [2.105, 6.207, 7.664], [0.523, 2.717, 10.532], [8.967, 1.576, 5.827], [9.664, 8.525, 12.494], [4.511, 8.769, 7.37], [5.524, 8.584, 9.755], [7.072, 8.589, 7.676], [4.584, 9.181, 5.776], [0.43, 0.635, 12.364], [3.273, 9.631, 9.969], [1.116, 0.447, 8.126], [6.905, 1.509, 12.903], [8.209, 4.13, 6.517], [3.106, 8.949, 5.098], [7.037, 4.085, 16.14], [2.266, 4.804, 14.348], [8.262, 3.284, 10.899], [6.685, 1.339, 10.266], [8.014, 2.541, 6.749], [8.266, 6.064, 8.418], [8.172, 8.326, 11.885], [0.682, 6.831, 7.293], [0.907, 7.991, 6.214], [0.155, 0.157, 15.643], [4.024, 8.183, 10.292], [1.533, 2.036, 8.111], [1.954, 0.764, 12.997], [8.243, 2.182, 8.321], [1.764, 4.966, 10.249], [2.145, 10.183, 7.133], [6.48, 2.259, 6.342], [3.702, 0.567, 10.632], [10.131, 0.107, 7.563], [10.202, 5.732, 6.637], [4.938, 0.225, 11.611], [7.892, 6.78, 5.924], [8.597, 5.654, 6.868], [3.987, 2.076, 7.151], [8.492, 9.428, 5.686], [9.817, 5.34, 10.382], [0.423, 4.306, 10.948], [3.556, 6.759, 9.642], [9.176, 0.906, 10.441], [5.31, 1.259, 6.782], [0.48, 10.253, 5.127], [3.738, 1.785, 9.596], [3.064, 2.584, 8.349], [1.025, 0.192, 9.735], [3.915, 8.095, 11.888], [2.675, 5.5, 8.984], [3.65, 8.548, 13.42], [6.969, 5.203, 14.995], [7.241, 2.19, 19.602], [5.516, -0.156, 18.081], [1.939, 8.809, 22.002], [8.815, 2.193, 17.501], [3.661, 8.834, 18.062], [8.012, 6.452, 15.357], [8.938, 8.809, 22.0], [2.055, 0.998, 19.652], [1.704, 6.108, 19.644], [3.69, 8.483, 23.815], [3.734, 4.269, 16.464], [5.175, 7.922, 18.962], [0.203, 2.13, 19.343], [1.935, 0.836, 21.8], [7.154, 8.816, 18.467], [0.073, 4.887, 20.167], [2.311, 8.003, 19.252], [5.438, 3.558, 22.0], [3.826, 2.348, 20.035], [8.939, 3.561, 22.004], [5.609, 6.172, 19.777], [1.786, 10.072, 17.88], [3.688, 0.79, 23.755], [0.188, 6.042, 23.765], [3.69, 9.922, 22.284], [3.454, 7.418, 16.796], [7.189, 6.041, 23.76], [1.94, 3.561, 21.999], [10.311, 4.695, 15.95], [7.158, 10.189, 20.132], [0.268, 10.206, 20.12], [5.421, 1.127, 19.766], [0.191, 3.231, 23.814], [-0.002, 7.514, 20.208], [5.438, 7.337, 23.39], [0.188, 9.924, 22.285], [7.187, 3.668, 18.092], [7.187, 3.231, 23.816], [7.321, 7.385, 19.91], [0.188, 8.485, 23.814], [8.936, 0.837, 21.804], [3.701, -0.252, 20.025], [3.734, 3.73, 18.314], [2.634, 1.934, 17.955], [5.382, 2.269, 17.768], [8.958, 1.011, 19.567], [8.98, 6.208, 19.731], [8.938, 7.337, 23.391], [8.94, 6.088, 21.806], [3.69, 6.041, 23.762], [5.438, 2.086, 23.39], [5.436, 0.836, 21.804], [0.188, 0.791, 23.757], [0.09, 3.612, 17.888], [7.187, 8.482, 23.815], [1.841, 4.446, 18.404], [5.436, 6.084, 21.807], [8.891, 4.874, 18.088], [8.939, 2.086, 23.39], [1.938, 7.338, 23.394], [3.668, 5.278, 20.024], [7.278, 4.869, 20.14], [0.189, 4.676, 22.291], [5.44, 8.808, 21.998], [3.69, 4.675, 22.289], [7.189, 0.79, 23.761], [0.261, 8.691, 18.638], [7.189, 4.673, 22.289], [1.937, 6.088, 21.81], [1.939, 2.086, 23.386], [7.19, 9.924, 22.287], [3.688, 3.232, 23.814], [0.131, 7.713, 15.349], [6.736, 0.949, 15.911], [5.01, 9.046, 14.122], [8.459, 9.641, 14.76], [9.269, 2.326, 14.367], [6.564, 8.471, 16.624], [8.733, 0.956, 15.798], [6.755, 8.225, 14.711], [8.899, 7.624, 18.003], [0.856, 2.607, 16.345], [10.42, 9.154, 14.159], [2.362, 9.764, 13.536], [3.603, 5.954, 15.4], [5.554, 4.831, 18.312], [8.166, 3.019, 12.856], [1.978, 1.793, 14.221], [8.95, 10.077, 18.167], [7.266, 7.514, 12.945], [4.009, 0.469, 16.142], [0.79, 3.678, 14.465], [9.662, 6.452, 16.49], [2.009, 0.994, 16.273], [0.079, 4.125, 12.553], [0.643, 6.688, 17.886]]}, "run_times": ["melt and quench of 2 cells with the learned potential PET-MAD, 64 runs (168 atoms): 2,034 to 7,077 s each on 4 vCPUs (AMD EPYC, Intel Xeon).", "r²SCAN relaxation, 127 runs (168 atoms): 129 to 1,223 s each on 16 vCPUs (AMD EPYC, Intel Xeon).", "HSE06 single point, 4 runs (168 atoms): 592 to 696 s each on 16 vCPUs (AMD EPYC, Intel Xeon)."]}